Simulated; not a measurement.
{"formula": "TiGeO4", "space_group": "P2_1/c", "property": "infrared spectrum", "method": {"name": "r²SCAN, from the harmonic vibrations at Γ and the Born charges", "program": "dft", "known_error": "In our tests of r²SCAN on 200 measured infrared and Raman lines of 41 crystals, half of the frequencies were within 1.6% and nine in ten within 7%, soft ones worst, but no intensity was compared with a measurement."}, "notes": ["By symmetry, the optical modes are 6Ag + 6Bg, seen in Raman spectra alone; and 11Au + 10Bu, seen in infrared spectra alone.", "Only a few kinds of bond are examined in naming a mode's motion, so it may also stretch others.", "The lines are at their harmonic, transverse frequencies. Stability away from Γ wasn't calculated. Intensities are areas, averaged over directions and for a mole of the formula as it's written. A relative one has the largest as 100, and is null where symmetry forbids the line. Brackets give the direction of the field that is absorbed. Only the main shares of the kinetic energy are given.", "The remaining notes are on the crystal's structure and ground state.", "The gap in r²SCAN is typically 20 to 30% too narrow, by our tests."], "values": {"infrared_active_lines": 21, "strongest_line_cm-1": 372, "its_intensity_km_per_mol": 2570, "total_intensity_km_per_mol": 9544, "highest_polar_longitudinal_frequency_cm-1": 802, "lines": [{"frequency_cm-1": 67, "symmetry": "Au (∥ b)", "relative_intensity": 28, "raman_active": false, "kinetic_energy": "Ti 60%, Ge 29%"}, {"frequency_cm-1": 67, "symmetry": "Bu (⊥ b)", "relative_intensity": 32, "raman_active": false, "kinetic_energy": "Ti 67%, Ge 23%"}, {"frequency_cm-1": 126, "symmetry": "Au (∥ b)", "relative_intensity": 6, "raman_active": false, "kinetic_energy": "Ti 70%, Ge 27%"}, {"frequency_cm-1": 152, "symmetry": "Bu (⊥ b)", "relative_intensity": 14, "raman_active": false, "kinetic_energy": "Ti 48%, Ge 46%"}, {"frequency_cm-1": 158, "symmetry": "Ag", "relative_intensity": null, "raman_active": true, "kinetic_energy": "O 100%"}, {"frequency_cm-1": 191, "symmetry": "Au (∥ b)", "relative_intensity": 1, "raman_active": false, "kinetic_energy": "Ge 67%, Ti 22%"}, {"frequency_cm-1": 236, "symmetry": "Bu (⊥ b)", "relative_intensity": 40, "raman_active": false, "kinetic_energy": "O 69%, Ge 28%"}, {"frequency_cm-1": 262, "symmetry": "Au (∥ b)", "relative_intensity": 46, "raman_active": false, "kinetic_energy": "O 58%, Ge 40%"}, {"frequency_cm-1": 309, "symmetry": "Bu (⊥ b)", "relative_intensity": 13, "raman_active": false, "kinetic_energy": "O 86%"}, {"frequency_cm-1": 315, "symmetry": "Au (∥ b)", "relative_intensity": 1, "raman_active": false, "kinetic_energy": "O 89%"}, {"frequency_cm-1": 322, "symmetry": "Ag", "relative_intensity": null, "raman_active": true, "kinetic_energy": "O 100%"}, {"frequency_cm-1": 325, "symmetry": "Bg", "relative_intensity": null, "raman_active": true, "kinetic_energy": "O 100%"}, {"frequency_cm-1": 357, "symmetry": "Au (∥ b)", "relative_intensity": 1, "raman_active": false, "kinetic_energy": "Ge 42%, Ti 35%, O 23%"}, {"frequency_cm-1": 360, "symmetry": "Bu (⊥ b)", "relative_intensity": 15, "raman_active": false, "kinetic_energy": "O 34%, Ti 34%, Ge 32%"}, {"frequency_cm-1": 372, "symmetry": "Bu (⊥ b)", "relative_intensity": 100, "raman_active": false, "kinetic_energy": "O 59%, Ge 23%, Ti 19%", "motion": "stretches Ge–O and Ti–O"}, {"frequency_cm-1": 446, "symmetry": "Bu (⊥ b)", "relative_intensity": 2, "raman_active": false, "kinetic_energy": "Ti 41%, Ge 35%, O 25%"}, {"frequency_cm-1": 459, "symmetry": "Bg", "relative_intensity": null, "raman_active": true, "kinetic_energy": "O 100%"}, {"frequency_cm-1": 463, "symmetry": "Au (∥ b)", "relative_intensity": 2, "raman_active": false, "kinetic_energy": "Ti 58%, Ge 23%, O 19%"}, {"frequency_cm-1": 466, "symmetry": "Ag", "relative_intensity": null, "raman_active": true, "kinetic_energy": "O 100%", "motion": "stretches Ge–O"}, {"frequency_cm-1": 468, "symmetry": "Bg", "relative_intensity": null, "raman_active": true, "kinetic_energy": "O 100%", "motion": "stretches Ge–O"}, {"frequency_cm-1": 489, "symmetry": "Ag", "relative_intensity": null, "raman_active": true, "kinetic_energy": "O 100%", "motion": "stretches Ti–O"}, {"frequency_cm-1": 496, "symmetry": "Bg", "relative_intensity": null, "raman_active": true, "kinetic_energy": "O 100%", "motion": "stretches Ti–O and Ge–O"}, {"frequency_cm-1": 530, "symmetry": "Au (∥ b)", "relative_intensity": 16, "raman_active": false, "kinetic_energy": "O 82%", "motion": "stretches Ti–O"}, {"frequency_cm-1": 532, "symmetry": "Bu (⊥ b)", "relative_intensity": 22, "raman_active": false, "kinetic_energy": "O 62%, Ti 23%, Ge 16%", "motion": "stretches Ti–O"}, {"frequency_cm-1": 544, "symmetry": "Au (∥ b)", "relative_intensity": 6, "raman_active": false, "kinetic_energy": "O 89%", "motion": "stretches Ge–O"}, {"frequency_cm-1": 570, "symmetry": "Au (∥ b)", "relative_intensity": 12, "raman_active": false, "kinetic_energy": "O 83%", "motion": "stretches Ti–O"}, {"frequency_cm-1": 573, "symmetry": "Bu (⊥ b)", "relative_intensity": 14, "raman_active": false, "kinetic_energy": "O 85%", "motion": "stretches Ge–O"}, {"frequency_cm-1": 621, "symmetry": "Ag", "relative_intensity": null, "raman_active": true, "kinetic_energy": "O 100%", "motion": "stretches Ti–O and Ge–O"}, {"frequency_cm-1": 661, "symmetry": "Au (∥ b)", "relative_intensity": 0, "raman_active": false, "kinetic_energy": "O 97%", "motion": "stretches Ge–O"}, {"frequency_cm-1": 675, "symmetry": "Bu (⊥ b)", "relative_intensity": 0, "raman_active": false, "kinetic_energy": "O 97%", "motion": "stretches Ge–O and Ti–O"}, {"frequency_cm-1": 684, "symmetry": "Bg", "relative_intensity": null, "raman_active": true, "kinetic_energy": "O 100%", "motion": "stretches Ge–O"}, {"frequency_cm-1": 691, "symmetry": "Ag", "relative_intensity": null, "raman_active": true, "kinetic_energy": "O 100%", "motion": "stretches Ge–O and Ti–O"}, {"frequency_cm-1": 822, "symmetry": "Bg", "relative_intensity": null, "raman_active": true, "kinetic_energy": "O 100%", "motion": "stretches Ti–O and Ge–O"}]}, "structure": {"cell": {"a": 5.373, "b": 4.492, "c": 5.347, "beta": 113.47}, "sites": [["Ti", "2a", 0, 0, 0], ["Ge", "2d", 0.5, 0, 0.5], ["O", "4e", 0.1603, 0.1864, 0.3554], ["O", "4e", 0.3534, 0.7023, 0.6571]], "relaxed_in": "r²SCAN", "starting_structure": "a calculated one from the Alexandria database"}, "ground_state": {"method": "r²SCAN", "program": "dft", "energy_above_hull_meV_per_atom": 46, "magnetic_order": "none"}, "notes_on_the_results": {"notes": ["The Born charges, as means over directions and each element's atoms, are 6.18 for Ti, 4.62 for Ge and −2.70 for O. A line's dipole needn't follow from the mean Born charges, since their principal values run from 3.46 to 5.50 for Ge and from −4.56 to −1.37 for O."]}, "run_times": {"this_property": ["r²SCAN DFPT Γ-point phonons, permittivity and Born charges with their ground state (12 atoms, 120 k-points, further k-points of its own for the field's response): 38 s on 16 vCPUs (AMD EPYC).", "r²SCAN DFPT Γ-point phonons with their ground state (12 atoms, 480 k-points): 62 s on 16 vCPUs (AMD EPYC).", "Together these used 27 vCPU-minutes."]}}